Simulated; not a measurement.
{"formula": "NH4Al(BH4)4", "space_group": "Fddd", "property": "large polarons", "method": {"name": "r²SCAN+rVV10, by Fröhlich's model and Feynman's solution of it, from the band masses, the Born charges and the vibrations at Γ, with the response to a field in r²SCAN", "program": "dft", "known_error": "In our tests on six simple semiconductors and halides, the electrons' coupling lay within 20% of the value that follows from measurements in five (listed by Devreese, arXiv:cond-mat/0004497) and was half of it in CuCl (whose measured phonon we took from memory), and holes, edges of d or f bands and compounds of Pb, Bi or Po weren't tested."}, "notes": ["Masses are in electron masses, at the polar phonons' energy from each band edge, and α is the Fröhlich coupling. The model leaves out short-range forces, which can trap a carrier whatever its α.", "Here k is in the reciprocal vectors of the cell that is given.", "The remaining notes are on the crystal's structure and ground state.", "In a crystal of molecules, the gap in r²SCAN+rVV10 was typically 35 to 45% narrower than by G₀W₀ in our tests."], "caution": "Some of these results are doubtful; see the notes after them.", "values": {"electron_frohlich_coupling": 4.76, "electron_polaron_binding_meV": 192, "electron_polaron_mass_m_e": 5.1, "hole_frohlich_coupling": 7.46, "hole_polaron_binding_meV": null, "hole_polaron_mass_m_e": null, "mean_longitudinal_polar_phonon_meV": 37}, "structure": {"origin_choice": 2, "cell": {"a": 9.834, "b": 11.232, "c": 15.732}, "sites": [["N", "8a", 0.125, 0.125, 0.125], ["H", "32h", 0.0207, 0.0464, 0.7927], ["H", "32h", 0.0132, 0.3405, 0.7987], ["H", "32h", 0.0549, -0.0095, 0.676], ["H", "32h", 0.0655, 0.0716, 0.1628], ["H", "32h", 0.1352, 0.2708, 0.9561], ["Al", "8b", 0.125, 0.125, 0.625], ["B", "32h", 0.0211, 0.3031, 0.9708]], "relaxed_in": "r²SCAN+rVV10", "starting_structure": "a measured one from the Crystallography Open Database"}, "ground_state": {"method": "r²SCAN+rVV10", "program": "dft", "energy_above_hull_meV_per_atom": 6, "magnetic_order": "none"}, "notes_on_the_results": {"notes": ["ε∞ is 2.42 and ε₀ is too large to be sure of, and 1/ε∞ − 1/ε₀, as a mean over directions, is 0.192. The longitudinal polar modes that screen most lie between 7 and 178 meV. One mean stands for them only roughly.", "Electrons, at a point near k = (0, 0.9, 0): the conductivity mass is 1.3, and α uses ⟨√m⟩² = 1.4, over 2 bands. Summed over the polar modes, α is 4.76, and with a mean phonon of 38 meV the length √(ħ/2mω) is 8.7 Å. The polaron is bound by 192 meV, and its mass is 5.1. With the band's anisotropy, the coupling adds to the polaron's mass, to first order, as α = 5.27 would in a round band. The bands' mixing, which is left out, would make the polaron heavier. By direction and band, the masses run from about 0.87 to 2.9 or more, so one mass stands for them only roughly. Another valley at Γ, 0.08 eV further from the gap, is left out.", "Holes, at Γ: the conductivity mass is 3.2, and α uses ⟨√m⟩² = 3.5. Summed over the polar modes, α is 7.46, and with a mean phonon of 39 meV the length √(ħ/2mω) is 5.3 Å. The polaron is bound by 343 meV, and its mass is 100. With the band's anisotropy, the coupling adds to the polaron's mass, to first order, as α = 9.92 would in a round band. By direction and band, the masses run from about 1.0 to 12 or more, so one mass stands for them only roughly. The polaron's binding and mass count as no value, since so strongly coupled a carrier may well trap itself and hop, which a large polaron's model doesn't describe.", "Each band within 0.12 eV of an edge is calculated out to 0.4 Å⁻¹ from it, and interpolated smoothly between the calculated directions. The conductivity mass is from the carriers' mean squared speed in those bands, by Boltzmann's weights. Their kT is set to two fifths of the phonons' energy, so that a parabolic band's current would be carried at that energy.", "For the coupling and the range of masses, a band is taken as a parabola in each direction, which understates α and the polaron's mass where it flattens further out. Where it doesn't reach the phonons' energy, the parabola is fitted where it comes nearest to that, and is rough. In the coupling, a split-off band counts by its Boltzmann factor at 300 K, or is left out if it's over 0.04 eV away and flat in some direction. A polaron's mass is the conductivity mass times the factor that Feynman's whole solution gives for the ellipsoid that best fits its band.", "The lowest vibration at Γ, at 50 cm⁻¹, is too near zero to tell whether the crystal would distort.", "The remaining notes are on the crystal's structure and ground state.", "Its volume ends 7% smaller and its cell's b ends 11% shorter than in the measured structure from which it began. The calculation leaves out thermal and zero-point expansion."]}, "run_times": {"this_property": ["r²SCAN+rVV10 finite-difference Γ-point phonons with their ground state (52 atoms, 3×3×3 k-mesh): 3.5 min on 16 vCPUs (Intel Xeon).", "r²SCAN DFPT permittivity and Born charges with their ground state (52 atoms, 3×3×3 k-mesh, further k-points of its own for the field's response): 6 s on 16 vCPUs (AMD EPYC).", "r²SCAN+rVV10 single point with band energies, 5 runs (52 atoms, 3×3×3 k-mesh): from 5 s (bands at 99 k-points) to 10 s (bands at 56 k-points) on 16 vCPUs, summing to 36 s.", "Together these used 67 vCPU-minutes."]}}